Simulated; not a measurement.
{"formula": "Mg2Cu2Ga", "space_group": "Immm", "property": "optical response and colour of a metal", "method": {"name": "r²SCAN", "program": "dft", "known_error": "In our tests on 21 metals, its reflectance near 633 nm missed the measured one by 4 percentage points in the median, but by 19 to 28 in copper, TiN and AuAl₂, and in an earlier test by 38 in VN."}, "notes": ["The spectrum is that of independent particles, without local fields or spin–orbit coupling. The free electrons' damping isn't calculated, but taken as 0.1 eV. The transitions between bands are smeared by 0.1 eV, and their lifetimes, which would smooth peaks and dips, are left out.", "A reflectance is a flat surface's at normal incidence, and the colour is that of its mirror reflection in daylight. They and ε are means over polarisations. The film is free-standing and has that mean ε, and the sunlight is AM1.5G. The sphere is far smaller than the wavelength, and a value for a range is a mean over photon energy. The dip is the lowest clear local minimum from 390 to 750 nm, and its place is only rough.", "r²SCAN puts the filled d bands of Cu too high, so any transitions from them begin too low, in a true metal by some tenths of an eV.", "The lowest plasmon is taken as the first energy at which ε₁ rises through zero with an ε₂ under 2, or under 5 if that zero is sharp. The strongest peak of energy loss can lie far higher. Over 8 eV ε₁ often grazes zero, so the plasmon can be many eV wide, and another zero could have counted. Its energy hasn't been tested against measurement."], "values": {"unscreened_plasma_energy_of_free_electrons_eV": 6.77, "least_unscreened_plasma_energy_over_polarisations_eV": 5.14, "polarisation_of_plasmon_and_onset": "along a", "lowest_plasmon_eV": 12.96, "interband_onset_eV": null, "reflectance_percent": {"450 nm": 59, "550 nm": 55, "633 nm": 73, "650 nm": 75}, "permittivity_at_633_nm": {"ε1": -13, "ε2": 9.4}, "dip_in_reflectance": {"wavelength_nm": 510, "reflectance_percent": 51}, "interband_ε2": {"0.5 eV": 46, "0.75 eV": 64, "1 eV": 39, "1.25 eV": 26, "1.5 eV": 18, "2 eV": 8.5, "3 eV": 15, "5 eV": 3.8}, "plasmonic_quality_−ε1/ε2_at_633_nm": 1.3, "colour_CIELAB": {"L*": 81, "a*": 13, "b*": 0, "C*": 13}, "sunlight_absorbed_by_an_opaque_piece_percent": 27, "daylight_through_a_10_nm_film_percent": 38, "width_of_hyperbolic_range_eV": 0.0, "absorption_of_a_small_sphere_in_water_um2_per_um3": {"400 to 700 nm": 17, "700 to 1350 nm": 2.9}, "mean_interband_ε2_from_800_to_2500_nm": 40}, "structure": {"cell": {"a": 4.09, "b": 5.027, "c": 7.811}, "sites": [["Mg", "4i", 0, 0, 0.3075], ["Cu", "4g", 0, 0.2597, 0], ["Ga", "2b", 0, 0.5, 0.5]], "relaxed_in": "r²SCAN", "starting_structure": "a calculated one from the Alexandria database"}, "ground_state": {"method": "r²SCAN", "program": "dft", "energy_above_hull_meV_per_atom": 44, "magnetic_order": "none"}, "notes_on_the_results": {"notes": ["The free electrons' plasma energy is 6.77 eV (8.1 along a, 6.7 along b and 5.1 along c). The plasmon is given for light polarised along a, where the crystal conducts best. That polarisation's ε₁ first rises through zero at 2.63 eV, but with an ε₂ of 12 that is too damped to count as a plasmon. The lowest zero that is sharp, or has little loss, is the plasmon at 12.96 eV.", "Up to 8 eV, the mean ε₂ of the transitions between bands has local peaks of 65 at 0.7 eV and 18 at 2.7 eV. For light polarised along a, the ε₂ of the transitions between bands is already over 1 at 0.3 eV, the lowest energy that is looked at, so no onset is given. A clear window, in which it stays under 1 just above the plasmon, is looked for only where the plasmon lies under 5 eV.", "At 633 nm, by axis, ε is −16 + 7.4i along a, −7.0 + 8.7i along b and −15 + 12i along c. Depending on the polarisation, it reflects 83% along a, 62% along b and 74% along c, a contrast of 21 points.", "Between 0.5 and 5 eV, a small sphere of it in water absorbs with its most prominent peak at 2.34 eV, where its cross-section for each volume is 22 μm² per μm³ and ε is −5.5 + 7.0i for the polarisation that absorbs most. By 5 eV that cross-section has risen further, to 125. The sphere's plasmon needs ε₁ near −3.5 and a small ε₂.", "From 2.16 eV to 2.60 eV, ε₁ is negative for one polarisation and positive for another, and that is the widest of several such stretches. But to count as hyperbolic it has to be larger in size than ε₂ in both, and no such range is 0.05 eV wide. Within that stretch it comes nearest at 2.32 eV, where ε is −6.0 + 6.9i along a, 6.5 + 13i along b and −5.1 + 11i along c."]}, "run_times": {"this_property": ["r²SCAN single point with independent-particle optics (5 atoms, 784 k-points, 392-point k-mesh for the optics, 62 bands, k·p interpolation between the k-points): 49 s on 4 vCPUs (AMD EPYC)."]}}